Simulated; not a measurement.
{"formula": "Tl3NbSe4", "space_group": "I-43m", "property": "quasiparticle band gap", "method": {"name": "G₀W₀ from r²SCAN, without phonons or spin–orbit coupling, but for the values that name the coupling", "program": "dft", "known_error": "In our tests on nine simple compounds of Tl, Pb or Bi, G₀W₀ from r²SCAN was 0.3 eV too wide on average with spin–orbit coupling."}, "notes": ["For the gap with spin–orbit coupling, each band edge is moved as the coupling moves it in r²SCAN.", "The DFT code gives the quasiparticle levels, and our own scripts extrapolate them in plane waves and k-points and interpolate them onto a denser mesh of k-points."], "structure": {"cell": {"a": 7.858}, "sites": [["Tl", "6b", 0, 0.5, 0.5], ["Nb", "2a", 0, 0, 0], ["Se", "8c", 0.1768, 0.1768, 0.1768]], "relaxed_in": "r²SCAN+rVV10", "starting_structure": "a calculated one from the Materials Project"}, "values": {"band_gap_eV": 2.91, "gap_type": "direct", "valence_top_at": "N", "conduction_bottom_at": "N", "least_direct_gap_eV": 2.91, "numerical_error_eV": 0.07, "quasiparticle_weight_at_valence_top": 0.76, "quasiparticle_weight_at_conduction_bottom": 0.74, "gap_between_the_same_states_in_r²SCAN_eV": 2.19, "gap_between_the_same_states_with_bare_exchange_eV": 8.5, "band_gap_with_spin_orbit_eV": 2.59, "gap_type_with_spin_orbit": "indirect", "conduction_bottom_with_spin_orbit_at": "H", "least_direct_gap_with_spin_orbit_eV": 2.7}, "ground_state": {"method": "r²SCAN+rVV10", "program": "dft", "energy_above_hull_meV_per_atom": 0, "band_gap_eV": 2.18, "band_gap_with_spin_orbit_eV": 1.91, "magnetic_order": "none"}, "notes_on_the_results": {"notes": ["G₀W₀ starts from r²SCAN without rVV10, whose gap on this structure is 2.19 eV.", "On 64 k-points, with the screening and the empty bands cut off at 100 eV, G₀W₀'s gap is an unconverged 2.92 eV. Extrapolating the mesh, from 32 and 64 points, changes that by 0.00 eV. Extrapolating the basis, by runs with harder PAW files and cutoffs of up to 260 eV on a coarser mesh, and by a remainder that is fitted to higher cutoffs in small cells, changes it by −0.01 eV. The numerical error is about ±0.07 eV, mostly from the basis."]}, "run_times": {"this_property": ["G₀W₀@r²SCAN quasiparticle energies with their ground state, 5 runs (8 atoms): from 13 s (2 k-points, 609 bands, 100 eV screening cutoff) to 95 s (32 k-points, 609 bands, 100 eV screening cutoff) on 4 vCPUs (Intel Xeon), summing to 3.0 min.", "G₀W₀@r²SCAN quasiparticle energies with their ground state, 2 runs (8 atoms): 23 s (4×4×4 k-mesh, 609 bands, 100 eV screening cutoff) and 43 s (2 k-points, 2,380 bands, 260 eV screening cutoff) on 16 vCPUs.", "r²SCAN+rVV10 single point with band energies, 2 runs (8 atoms, 32 k-points): 9 s (bands at 1 k-point) and 11 s (bands at 6 k-points) on 4 vCPUs (Intel Xeon).", "r²SCAN single point, 2 runs (8 atoms): 7 s (32 k-points) and 10 s (6×6×6 k-mesh) on 4 vCPUs (AMD EPYC).", "r²SCAN single point with band energies, 2 runs (8 atoms, 32 k-points): 6 s (bands at 5 k-points) and 12 s (bands at 19 k-points) on 4 vCPUs (AMD EPYC).", "r²SCAN+SOC single point with band energies (8 atoms, 32 k-points, with a search for the band edges over many further k-points): 27 s on 16 vCPUs (Intel Xeon).", "r²SCAN single point with band energies (8 atoms, 32 k-points, bands at 1 k-point): 9 s on 4 vCPUs (Intel Xeon).", "Together these used 41 vCPU-minutes."]}}